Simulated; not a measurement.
{"formula": "Na2Mn2Br7", "space_group": "C2/m", "property": "band gap", "method": {"name": "HSE06, without phonons or spin–orbit coupling", "program": "dft", "known_error": "We have no test on such magnets, and in our tests on 44 magnetic insulators of 3d metals HSE06 missed the measured gap by 0.7 eV on average."}, "notes": ["The least direct gap is taken within one spin.", "HSE06's band edges were sought on its k-mesh, at points where the ground state's bands lie at or near their edges, and where its own levels pointed to a narrower gap. So a place that symmetry doesn't fix is usually taken from those bands, and is only rough.", "HSE06 can hold up moments and open a false gap in a compound that is really a metal, as many with one d electron or a mixed valence are.", "Coordinates of k are in the reciprocal axes of the conventional cell.", "The remaining notes are on the crystal's structure and ground state.", "r²SCAN+U+rVV10 can choose the wrong magnetic order, or give one to a crystal that really has none."], "caution": "The crystal's structure or ground state is in some doubt; see the notes after the results.", "values": {"band_gap_eV": 0.76, "gap_type": "indirect", "valence_top_at": "near k = (0.33, 0, −0.15)", "conduction_bottom_at": "zone-boundary point k = (0, 1, 0)", "least_direct_gap_eV": 0.9, "least_direct_gap_at": "near k = (0.18, 1, 0.1)", "sizes_of_the_largest_moments_within_atomic_spheres_μB": {"Mn": 4.24, "Br": 0.13}}, "structure": {"cell": {"a": 8.273, "b": 12.295, "c": 6.912, "beta": 94.65}, "sites": [["Na", "4g", 0, 0.3007, 0], ["Mn", "4i", 0.2831, 0, 0.3767], ["Br", "2c", 0, 0, 0.5], ["Br", "4i", 0.4172, 0, 0.7338], ["Br", "8j", 0.2392, 0.1854, 0.2463]], "relaxed_in": "r²SCAN+U+rVV10 (U = 1.7 eV on Mn)", "starting_structure": "a calculated one from the Alexandria database"}, "ground_state": {"method": "r²SCAN+U+rVV10", "program": "dft", "energy_above_hull_meV_per_atom": 115, "band_gap_eV": 0.37, "magnetic_order": "ferromagnetic", "kind_of_order_is_decided_in_this_method": false}, "notes_on_the_results": {"notes": ["Both edges belong to the majority spin.", "The remaining notes are on the crystal's structure and ground state.", "The magnetic order is undecided, since the lowest states are too close to rank with confidence.", "The gap depends on the order: in r²SCAN+U+rVV10 and on the same k-points, another state, with opposed spins and no net moment, has a gap that is 0.24 eV wider."]}, "run_times": {"this_property": ["HSE06 single point with band energies, 2 runs (11 atoms, 3×3×3 k-mesh, bands at 7 k-points, spin-polarised): 37 to 42 s each on 16 vCPUs (Intel Xeon).", "PBEsol+U single point, 2 runs (11 atoms, 8 k-points, spin-polarised): 6 to 20 s each on 4 vCPUs (Intel Xeon).", "PBEsol+U search for the lowest filling of the orbitals (11 atoms, 8 k-points, spin-polarised, light settings): 20 s on 4 vCPUs (Intel Xeon).", "Together these used 24 vCPU-minutes."]}}